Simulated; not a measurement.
{"formula": "(NH4)2Ge7O15", "space_group": "C2/c", "property": "Bader charges", "method": {"name": "r²SCAN, with Bader's analysis of the density", "program": "our DFT code", "known_error": "In our tests on over 100 crystals, our DFT code's and VASP's mean charges of an element differed by 0.01 e in the median, and by about 0.3 e at most, in perchlorates, where our DFT code's match a calculation with all the electrons."}, "notes": ["Sites are numbered by element in the order of the structure's list, and are given only where an element's atoms differ by 0.05 e or more.", "A Bader charge is not an oxidation state: in a salt it's usually smaller, and in an alloy it also counts how the atoms share the space.", "Our own script averages the atoms' charges, and gives any maximum of the density on a bond between two like atoms of a non-metal or metalloid to those atoms.", "The remaining notes are on the crystal's structure and ground state.", "The gap in r²SCAN is typically 20 to 30% too narrow, by our tests."], "values": {"mean_charges_e": {"N": -1.19, "H": 0.51, "Ge": 2.52, "O": -1.29}, "charges_of_unlike_sites_e": {"Ge1": 2.6, "Ge2": 2.49, "Ge3": 2.52, "Ge4": 2.51}, "mean_basin_volumes_Å3": {"N": 15.3, "H": 2.6, "Ge": 7.5, "O": 15.9}}, "structure": {"cell": {"a": 13.073, "b": 7.295, "c": 15.207, "beta": 103.61}, "sites": [["N", "8f", 0.0447, 0.1256, 0.429], ["H", "8f", 0.034, 0.1534, 0.0784], ["H", "8f", 0.061, 0.0122, 0.9197], ["H", "8f", 0.0729, 0.2066, 0.3848], ["H", "8f", 0.0851, 0.1609, 0.4934], ["Ge", "4c", 0.25, 0.25, 0], ["Ge", "8f", 0.0448, 0.3976, 0.8532], ["Ge", "8f", 0.1836, 0.4507, 0.6238], ["Ge", "8f", 0.2403, 0.0254, 0.663], ["O", "4e", 0, 0.7182, 0.25], ["O", "8f", 0.0549, 0.4722, 0.1171], ["O", "8f", 0.1066, 0.2385, 0.9312], ["O", "8f", 0.1273, 0.4209, 0.3336], ["O", "8f", 0.1595, 0.2091, 0.6154], ["O", "8f", 0.1975, 0.1691, 0.0999], ["O", "8f", 0.2252, 0.0085, 0.2735], ["O", "8f", 0.2324, 0.493, 0.0317]], "relaxed_in": "r²SCAN", "starting_structure": "a calculated one from the Materials Project"}, "ground_state": {"method": "r²SCAN", "program": "our DFT code", "energy_above_hull_meV_per_atom": 2, "magnetic_order": "none"}, "notes_on_the_results": {"notes": ["The basins leave out 3% of the cell, where the density is under 0.001 electrons per bohr³."]}, "run_times": {"this_property": ["Our DFT code, r²SCAN single point with Bader charges (64 atoms, 64 k-points): 42 s on 16 vCPUs (AMD EPYC)."]}}